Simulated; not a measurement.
{"formula": "HfCuAl", "space_group": "Imm2", "property": "Bader charges", "method": {"name": "r²SCAN, with Bader's analysis of the density", "program": "our DFT code", "known_error": "In our tests on over 100 crystals, our DFT code's and VASP's mean charges of an element differed by 0.01 e in the median, and by about 0.3 e at most, in perchlorates, where our DFT code's match a calculation with all the electrons."}, "notes": ["Sites are numbered by element in the order of the structure's list, and are given only where an element's atoms differ by 0.05 e or more.", "A Bader charge is not an oxidation state: in a salt it's usually smaller, and in an alloy it also counts how the atoms share the space.", "Our own script averages the atoms' charges, and gives any maximum of the density on a bond between two like atoms of a non-metal or metalloid to those atoms.", "Electrons between the atoms, as in an electride, count as an atom's unless the density has a maximum there.", "The values leave out spin–orbit coupling."], "values": {"mean_charges_e": {"Hf": 1.34, "Cu": -1.83, "Al": 0.48}, "charges_of_unlike_sites_e": {"Hf1": 1.31, "Hf2": 1.37}, "mean_basin_volumes_Å3": {"Hf": 15.4, "Cu": 20.4, "Al": 13.0}}, "structure": {"cell": {"a": 4.208, "b": 6.333, "c": 7.32}, "sites": [["Hf", "2a", 0, 0, 0], ["Hf", "2b", 0, 0.5, 0.0356], ["Cu", "4d", 0, 0.2175, 0.3503], ["Al", "4d", 0, 0.2663, 0.6829]], "relaxed_in": "r²SCAN", "starting_structure": "a calculated one from the Alexandria database"}, "ground_state": {"method": "r²SCAN", "program": "our DFT code", "energy_above_hull_meV_per_atom": 56, "magnetic_order": "none"}, "notes_on_the_results": {"notes": ["The remaining notes are on the crystal's structure and ground state.", "The crystal lies 56 meV per atom above another structure of this formula, one from Alexandria in space group P-62m."]}, "run_times": {"this_property": ["Our DFT code, r²SCAN single point with Bader charges (6 atoms, 1,008 k-points): 70 s on 4 vCPUs (Intel Xeon)."]}}